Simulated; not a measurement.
{"formula": "AgPd2F11", "space_group": "Ibam", "property": "electric field gradients and quadrupole couplings", "method": {"name": "r²SCAN+rVV10", "program": "dft", "known_error": "In our tests on 74 crystals, 83 quadrupole couplings of various elements lay typically 10% from the measured ones, and within 25% four times in five, though small ones can be far off."}, "notes": ["The gradients are for atoms at rest. Vzz is the tensor's principal value of largest size. A site's number counts its element's sites in the structure's order."], "caution": "Some of these results are doubtful; see the notes after them.", "structure": {"cell": {"a": 7.914, "b": 10.209, "c": 10.497}, "sites": [["Ag", "4a", 0, 0, 0.25], ["Pd", "8j", 0.2226, 0.4102, 0], ["F", "4d", 0.5, 0, 0], ["F", "8j", 0.0683, 0.8312, 0], ["F", "16k", 0.1475, 0.3036, 0.131], ["F", "16k", 0.1943, 0.0316, 0.1289]], "relaxed_in": "r²SCAN+rVV10", "starting_structure": "a calculated one from the Alexandria database"}, "values": {"sites": {"Ag": {"Vzz_1e21_V_per_m2": -15.2, "asymmetry": 0.5, "Vzz_axis": "along b"}, "Pd": {"Vzz_1e21_V_per_m2": null}, "F1": {"Vzz_1e21_V_per_m2": 26.7, "asymmetry": 0.0}, "F2": {"Vzz_1e21_V_per_m2": 29.3, "asymmetry": 0.04}, "F3": {"Vzz_1e21_V_per_m2": 29.2, "asymmetry": 0.07}, "F4": {"Vzz_1e21_V_per_m2": 18.0, "asymmetry": 0.96}}}, "ground_state": {"method": "r²SCAN+rVV10", "program": "dft", "energy_above_hull_meV_per_atom": 71, "magnetic_order": "none"}, "notes_on_the_results": {"notes": ["In 10²¹ V/m², Vzz comes out as −5.32 (asymmetry 0.89) at Pd. That isn't given as a value, since it's what is left of large parts that cancel, on which our codes have disagreed.", "By Löwdin's projections, Ag's d orbitals hold 9.23 electrons, and dxy + dx²−y² − (dxz + dyz)/2 − dz² is −0.65, with z along the axis of Vzz. These counts move charge from anions to cations, so they compare only between sites with like neighbours, and to about 0.03 electron. A positive imbalance makes Vzz more positive, but uneven p orbitals, which aren't counted, often outweigh it.", "Where the asymmetry is near 1, Vzz's sign and axis say little.", "The remaining notes are on the crystal's structure and ground state.", "In r²SCAN+rVV10, a gap as narrow as this crystal's is often half the real one, or less."]}, "run_times": {"this_property": ["r²SCAN+rVV10 single point with electric field gradients (28 atoms, 96 k-points): 16 s on 16 vCPUs (AMD EPYC).", "r²SCAN+rVV10 single point (28 atoms, 96 k-points): 20 s on 16 vCPUs (AMD EPYC).", "Together these used 9.6 vCPU-minutes."]}}